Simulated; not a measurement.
{"fragment": "Cu(CF3C(O)CC(CF3)O)(vtms)", "formula": "CuSiC10H12O2F6", "abbreviations": {"vtms": "vinyltrimethylsilane, SiC5H12"}, "face": "Cu(111)", "about": "Part of a network of reactions for the thermal atomic layer deposition of Cu on itself. The slab was cut from the crystal at rev-vdW-DF2's lattice (a = 3.608 Å), and is 6.2 Å thick, with its lowest 50% of atoms held. In rev-vdW-DF2's tests of this slab with Cl, CO and an adatom, a finer k-mesh than the energies' moved an energy of adsorption by up to 0.02 eV (1.4%), a wider cell (where the site was the same) by 0.03 eV (2.2%), and more held layers by 0.04 eV (3.0%), where the percentages are of those energies' mean size.", "method": "Plane-wave PAW DFT. rev-vdW-DF2 made the structures and vibrations, from starts that learned potentials proposed, and r²SCAN+rVV10, optB88-vdW and RPBE are single points on those structures. optB88-vdW is close kin to rev-vdW-DF2, so their agreement shows little, and RPBE has no dispersion, so it binds large fragments too weakly. A star marks what is adsorbed. Each fragment is alone in its cell on a clean face, where a film that grows is crowded and rough. Energies are electronic, with no zero-point energy unless they say so. The slab is Cu100, with its lowest 50 atoms held, in a cell of 1.41 nm² by 25 Å, with a dipole correction. Its k-mesh is 2×2 shifted for structures and 3×3 shifted for energies, which are extrapolated from a Gaussian smearing of 0.2 eV. Each energy had a search for lower electronic states. rev-vdW-DF2's also tested for a magnet, and the other methods have spin only where it found one. Free molecules and solids were relaxed in rev-vdW-DF2 too, in cells and meshes of their own, and each method has one cutoff for them and the slab. Atoms count as bonded within 1.22 times the sum of their covalent radii plus 0.1 Å, and hollows of different stacking aren't told apart. Wavenumbers are with the slab held still, so by the reduced mass the stretch of a bond to one of its atoms is too low, by up to about half where that atom is much the lighter.", "search": "The learned potential PET-MAD relaxed 112 starts, which were made by docking it at random sites. It then tried 96 changes to the lowest. Another learned potential relaxed 144 more starts. DFT relaxed 4 of the proposed structures.", "known_errors": ["Against 9 binding energies of H, O and small molecules on Ru, Rh and Ir, derived from measurements, the mean absolute error was 0.33 eV (29% of the mean size) in rev-vdW-DF2, 0.49 (43%) in r²SCAN+rVV10, 0.33 (29%) in optB88-vdW and 0.29 (25%) in RPBE. In rev-vdW-DF2, all of them were too strong. RPBE's error is mostly that of NH₃ and two alkanes, which it binds too weakly or not at all. In rev-vdW-DF2, 7 differences between them of over 0.2 eV (0.61 on average) were 25% off, and 100% had the right sign. So rev-vdW-DF2 missed our pass mark (0.2 eV and 25%, with differences under 50% off and 85% right in sign). Trends between faces are barely tested. No measured case had a halogen, a precursor or a large ligand, or was on Mo or a compound.", "In all 26 whole reactions that were checked against tabulated enthalpies (of metal halides, carbonyls and RuO₄), all four methods put the way from the gaseous precursor to the film too far uphill, by a mean 1.6 to 1.9 eV a molecule (47% to 57% of the mean size). Their spread doesn't show this error, and how it's shared among the steps is unknown.", "A random 75 early fragments were searched again, about three times as hard and from another seed. In rev-vdW-DF2 that found a state over 0.1 eV lower (3% of a mean formation energy) in 6 of them, by at most 0.8 eV. The larger ones among them had had about 50 to 65 starts on PET-MAD, where later ones have 112."], "first_starts_that_became_something_else_on_PET-MAD": {"Cu(vtms)* + CF3C(O)CC(CF3)O*": 1, "Cu(CF2C(O)CC(CF3)O)(vtms)* + F*": 1}, "formation_energy_eV": {"reaction": "Cu(solid) + 10 CH4(g) + SiH4(g) + 2 H2O(g) + 6 HF(g) → Cu(CF3C(O)CC(CF3)O)(vtms)* + 21 H2(g)", "rev-vdW-DF2": 12.37, "r²SCAN+rVV10": 12.86, "optB88-vdW": 11.74, "RPBE": 16.84, "range": "5.10 eV, 38% of their mean size (1.12 eV without RPBE)", "signs": "agree"}, "in_rev-vdW-DF2": {"bonded": "Cu to 3 Cu; O to 1 Cu (×2); C to 2 Cu", "bonds_to_the_slab_Å": {"Cu1–Cu(s)": [2.46, 2.46, 2.64], "O20–Cu(s)": [2.01], "C22–Cu(s)": [2.1, 2.16], "O24–Cu(s)": [2.13]}, "own_bonds_Å": {"Cu1–C2": 2.08, "Cu1–C5": 2.07, "C2–C5": 1.39, "C5–Si7": 1.9, "Si7–C8": 1.88, "Si7–C12": 1.88, "Si7–C16": 1.88, "O20–C21": 1.26, "C21–C22": 1.42, "C22–C23": 1.4, "Cu1–O24": 2.08, "C23–O24": 1.3, "C23–C25": 1.54, "C25–F26": 1.36, "C25–F27": 1.35, "C25–F28": 1.36, "C21–C29": 1.55, "C29–F30": 1.36, "C29–F31": 1.35, "C29–F32": 1.36}, "bader_charge_e": -0.75, "bader_charges_e": {"Cu1": 0.45, "C2": -0.12, "C5": -0.72, "Si7": 2.79, "C8": -0.72, "C12": -0.72, "C16": -0.7, "O20": -1.1, "C21": 0.84, "C22": -0.3, "C23": 0.73, "O24": -1.12, "C25": 1.74, "F26": -0.63, "F27": -0.63, "F28": -0.62, "C29": 1.74, "F30": -0.62, "F31": -0.62, "F32": -0.64}, "work_function_eV": {"clean": 5.04, "with_it": 4.82}, "d_band_centre_of_the_bonded_atoms_when_clean_eV": -2.45, "largest_move_of_a_slab_atom_Å": 0.18, "wavenumbers_cm-1": "15 24 31 37 46 53 55 61 65 68 78 80 103 106 119 129 142 150 152 160 165 167 178 180 199 209 232 250 270 281 309 321 349 380 408 416 449 479 488 495 544 561 570 613 626 642 663 677 680 682 692 703 744 746 756 831 833 837 841 941 952 1012 1048 1063 1074 1108 1120 1146 1225 1232 1234 1240 1243 1269 1339 1388 1393 1393 1405 1411 1415 1435 1480 1486 2899 2911 2939 2978 2981 2998 3004 3010 3015 3020 3024 3083", "poses_and_their_eV_above_it_on_the_structures_mesh": [["Cu to 3 Cu; O to 1 Cu (×2); C to 2 Cu", 0.0], ["Cu to 3 Cu; O to 1 Cu (×2); C to 1 Cu", 0.13], ["Cu to 3 Cu; O to 1 Cu (×2); C to 2 Cu", 0.18]], "structure_Å": "Cu1 0.00 0.00 1.99; C2 0.42 -1.54 3.33; H3 1.51 -1.62 3.34; H4 -0.12 -2.42 2.97; C5 -0.25 -0.51 3.98; H6 0.37 0.24 4.49; Si7 -2.11 -0.53 4.40; C8 -2.98 0.98 3.69; H9 -4.04 0.98 4.00; H10 -2.96 0.98 2.59; H11 -2.52 1.92 4.03; C12 -2.85 -2.10 3.70; H13 -3.93 -2.14 3.90; H14 -2.73 -2.15 2.60; H15 -2.40 -3.01 4.12; C16 -2.21 -0.50 6.27; H17 -3.26 -0.52 6.60; H18 -1.70 -1.37 6.71; H19 -1.75 0.41 6.68; O20 4.17 3.89 2.00; C21 3.22 3.23 2.50; C22 2.00 2.92 1.86; C23 0.77 2.79 2.51; O24 -0.23 2.07 2.11; C25 0.37 3.66 3.72; F26 -0.65 4.48 3.37; F27 1.38 4.44 4.17; F28 -0.06 2.90 4.75; C29 3.62 2.55 3.83; F30 4.61 1.66 3.59; F31 4.08 3.44 4.73; F32 2.61 1.86 4.42; Cu(s) -1.29 -0.43 -0.06; Cu(s) -0.05 1.74 0.01; Cu(s) 1.33 -0.42 -0.03; Cu(s) 3.96 4.13 0.01; Cu(s) 2.54 1.81 0.16; Cu(s) 1.36 4.04 0.13"}, "doubts": ["Some of these results are doubtful; see the notes after them."], "notes_on_the_results": {"doubts": ["In DFT 1 of its 4 starts didn't stay whole, and the lowest of those became Cu(vtms)* + CF3C(O)CC(CF3)O*, so this minimum may be a high and short-lived one, whose energy is no guide to how strongly the face binds it."]}, "run_times": ["a search for a fragment's poses with the learned potential PET-MAD (132 atoms): 1,846 s on 16 vCPUs (AMD EPYC).", "relaxations with a learned potential, and not DFT (132 atoms): 53 s on one shared H100.", "rev-vdW-DF2 relaxation of a slab, 5 runs (100 to 132 atoms): 52 to 1,757 s each on 16 vCPUs (AMD EPYC, Intel Xeon).", "rev-vdW-DF2 single point on a slab, with a search for lower electronic states, 3 runs (100 to 132 atoms): 39 to 1,146 s each on 16 vCPUs (AMD EPYC, Intel Xeon).", "r²SCAN+rVV10 single point on a slab, with a search for lower electronic states, 2 runs (100 to 132 atoms): 264 to 400 s each on 16 vCPUs (AMD EPYC).", "optB88-vdW single point on a slab, with a search for lower electronic states, 2 runs (100 to 132 atoms): 161 to 194 s each on 16 vCPUs (Intel Xeon).", "RPBE single point on a slab, with a search for lower electronic states, 2 runs (100 to 132 atoms): 118 to 150 s each on 16 vCPUs (Intel Xeon).", "rev-vdW-DF2 force constants of an adsorbate by finite differences in the DFT code, 6 runs (132 atoms): 1,050 to 1,839 s each on 16 vCPUs (AMD EPYC, Intel Xeon)."]}